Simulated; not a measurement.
{"formula": "Ti3Pd5", "space_group": "P4/mmm", "property": "surface energy and work function", "of": {"face": "(1 0 0)", "terminations": ["TiPd3, with Ti2Pd2 at 1.64 Å beneath it as cut", "Ti2Pd2, with TiPd3 at 1.64 Å beneath it as cut"]}, "method": {"name": "r²SCAN on a slab", "program": "dft", "known_error": "In our r²SCAN tests, work functions were 0.2 eV too low on average and up to 0.7 (37 faces of 16 crystals), and five elements' mean surface energies within 21% of measurement; compounds' are untested."}, "notes": ["The surface stress is rough: in our test on one face of a metal, it went from 0.8 to 1.9 N/m with the mesh and the thickness.", "The cut breaks 32.0 Ti–Pd (2.61 to 2.80 Å), 13.3 Pd–Pd (2.80 to 3.28 Å) and 8.0 Ti–Ti (3.28 Å) bonds per nm², for the two new faces together.", "The slab's two sides differ, so its energy and stress are their means, and any pair of numbers is in the order of the terminations.", "The slab is bare and stoichiometric. A learned potential (PET-OMat) chose its cut and starting positions, from which r²SCAN relaxed it, with its middle held. A reconstruction may have been missed, and no other thickness was tried."], "values": {"mean_surface_energy_J_per_m2": 2.17, "work_function_eV": [4.18, 4.22], "mean_tensile_surface_stress_averaged_over_directions_N_per_m": 2.1, "outer_atoms_move_out_from_slab_middle_A": [{"Ti": -0.19, "Pd": {"least": -0.23, "greatest": 0.0}}, {"Ti": -0.11, "Pd": -0.08}]}, "structure": {"cell": {"a": 3.279, "c": 11.428}, "sites": [["Ti", "1a", 0, 0, 0], ["Ti", "2h", 0.5, 0.5, 0.3629], ["Pd", "1b", 0, 0, 0.5], ["Pd", "2g", 0, 0, 0.2576], ["Pd", "2h", 0.5, 0.5, 0.1196]], "relaxed_in": "r²SCAN", "starting_structure": "a calculated one from the Materials Project", "slab": {"atoms": 32, "thickness_A": 13.1, "surface_cell": {"a": 3.28, "b": 11.43, "gamma": 90.0}}}, "ground_state": {"method": "r²SCAN", "program": "dft", "energy_above_hull_meV_per_atom": 0, "magnetic_order": "none"}, "notes_on_the_results": {"notes": ["Another cut of this face gives 2.24 J/m²."]}, "run_times": {"this_property": ["The learned potential PET-OMat, first guess at the structure, which DFT may not use (8 atoms): 7 s on 4 vCPUs (AMD EPYC).", "The learned potential PET-OMat, screening and relaxations of candidate slabs, 3 runs (at most 112 atoms): from 23 s (1 face) to 2.7 min (15 faces) on 16 vCPUs, summing to 3.7 min.", "r²SCAN relaxation in a fixed cell, 3 runs (cell with vacuum): from 5.0 min (40 atoms, 32 k-points, 4 steps) to 11 min (32 atoms, 44 k-points, 8 steps) on 16 vCPUs (Intel Xeon), summing to 24 min.", "r²SCAN relaxation in a fixed cell (8 atoms, 121 k-points, cell with vacuum, 3 steps): 31 s on 4 vCPUs (AMD EPYC).", "r²SCAN single point, 3 runs (cell with vacuum): from 90 s (40 atoms, 60 k-points) to 2.2 min (32 atoms, 85 k-points) on 16 vCPUs (AMD EPYC), summing to 5.3 min.", "r²SCAN single point, 4 runs (8 atoms): from 19 s (289 k-points, cell with vacuum) to 77 s (1,680 k-points) on 4 vCPUs (AMD EPYC), summing to 2.7 min.", "Together these used 9.0 vCPU-hours.", "These runs were for 4 cuts of its faces together."]}}